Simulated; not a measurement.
{"material": "amorphous Ge₂Nb₂O₉ on monolayer WSe₂", "family": "amorphous insulators on monolayer channels", "design": {"channel": "WSe2", "host": "Ge", "guest": "Nb", "share": 0.5, "nitrogen": 0}, "what": "one periodic stack of amorphous Ge₂Nb₂O₉ and monolayer WSe₂, with two interfaces", "formula": "Nb20W12Ge20H8O94Se24", "method": "A stack is periodic, with one perfect trigonal prismatic sheet of 12 formula units between the two faces of a film of the insulator. The film was melted and quenched alone by the learned potential PET-MAD, with every mass set to 25 u, and four hydrogens on each face, which extra anions balance (two H₂O in an oxide). Restraints kept it within 21 Å, the anions apart, and each hydrogen on an anion near its face. That potential, with D3's dispersion, laid the sheet on the film and set the stack's height. Then r²SCAN+rVV10 relaxed its atoms for up to about eight steps at Γ, and r²SCAN at one other k-point lined up the sheet and the film's middle by the potentials at their atoms. The insulator's edges are medians over 6 cells of the glass alone, which PET-MAD quenched and r²SCAN relaxed. They are from PBE0 with 1/ε∞ of exact exchange, in one snapshot of PET-MAD's zero-point and 300 K vibrations. The sheet is cut from the 2H crystal, as r²SCAN+rVV10 relaxes that. Its edges are the free sheet's in HSE06, each moved as spin–orbit coupling moves r²SCAN's. The code is our DFT code, but for the crystal, the spin–orbit shifts and the glass's ε∞, which are VASP's.", "check_against_measurements": {"summary": "This method failed its check, against 20 barriers for holes by photoemission on MoS₂ and WS₂ of one or more layers. A change of insulator was 1.31 eV off (root mean square), where 0.5 was allowed and predicting no change gives 1.28. The values were 1.0 eV off, and the worst, one each of TiO₂ and ZnO, 2.5 eV. Three changes of channel on silica were 0.95 eV off, against 0.57. Six conduction edges by internal photoemission were from 0.4 eV too low to 1.4 eV too high. These figures are from before hydrogen was tethered to the anions in the melt. The channel's gap, which the barrier for electrons subtracts, is unchecked, as are the density, the permittivity and the bonds.", "properties": {}}, "caveats": ["The barriers rest on the dipoles of the film's faces, which the potential and the assumed amount of hydrogen set, and the standard errors leave that out. The potential feels no long-range field, and nothing keeps a film unpolarised. So a stack's barriers are for the film's middle, between faces whose own can differ by 2 eV. An insulator that is grown on a sheet may meet it quite differently, and its screening of the sheet's gap isn't included.", "A stack has a gap if r²SCAN gives it over 0.3 eV at its one k-point. The others are averaged in, and the mean is unsound if they are the majority.", "By our own rule, a cell is partly crystallised if its cations' strongest Bragg peak is over half a perfect crystal's. Glassy ones have 0.15 to 0.4 of it, and some lie between.", "The hybrid's gaps of these glasses can miss those of real films by about 2 eV either way. Silica's is 9.9 eV against a measured 8.9 (Afanas'ev and Stesmans, 2000).", "The quick quench leaves defects in some films, such as molecules of water, or silicon with under four anions."], "this_stack": {"electron_barrier_ev": 0.343, "hole_barrier_ev": 4.124, "r2scan_gap_at_one_k_point_ev": 1.565}, "mean_of_all_stacks": {"electron_barrier_ev": -0.117, "hole_barrier_ev": 4.583, "percent_with_a_gap": 100.0}, "partly_crystallised": false, "strongest_bragg_peak_of_the_cations": 0.266, "closest_pair_across_without_hydrogen": {"atoms": "Se–O", "angstrom": 2.95}, "hydrogens_on_no_anion": 0, "oxygens_with_two_or_more_hydrogens": 0, "quench_ps": 15.3, "structure_from_learned_potential": {"lattice_angstrom": [[11.424, 0.0, 0.0], [-5.712, 9.894, 0.0], [0.0, 0.0, 28.091]], "sites_fractional": [["W", 0.1637, 0.6821, 0.0577], ["Se", 0.8312, 0.3494, 0.9987], ["Se", 0.8302, 0.3494, 0.1172], ["W", 0.3314, 0.0164, 0.0573], ["Se", 0.9977, 0.6824, 0.9984], ["Se", 0.9979, 0.6837, 0.1168], ["W", 0.164, 0.1841, 0.057], ["Se", 0.83, 0.8492, 0.9985], ["Se", 0.8315, 0.8503, 0.1168], ["W", 0.3304, 0.5161, 0.0582], ["Se", 0.9964, 0.1832, 0.9983], ["Se", 0.9978, 0.1825, 0.1167], ["W", 0.4981, 0.8501, 0.0576], ["Se", 0.1638, 0.5155, 0.999], ["Se", 0.1636, 0.5162, 0.1173], ["W", 0.4972, 0.3491, 0.0578], ["Se", 0.164, 0.0161, 0.9984], ["Se", 0.1644, 0.0181, 0.1151], ["W", 0.6641, 0.6834, 0.0581], ["Se", 0.3318, 0.3511, 0.9985], ["Se", 0.3299, 0.3487, 0.1169], ["W", 0.8302, 0.0164, 0.0576], ["Se", 0.4968, 0.683, 0.9992], ["Se", 0.4975, 0.6834, 0.1172], ["W", 0.6638, 0.1829, 0.0577], ["Se", 0.3306, 0.849, 0.9985], ["Se", 0.3316, 0.8494, 0.116], ["W", 0.8313, 0.516, 0.0578], ["Se", 0.4976, 0.1833, 0.9983], ["Se", 0.4964, 0.1821, 0.1169], ["W", 0.9971, 0.8493, 0.0574], ["Se", 0.6645, 0.5161, 0.999], ["Se", 0.6641, 0.5162, 0.117], ["W", 0.9968, 0.3493, 0.058], ["Se", 0.6639, 0.0165, 0.9982], ["Se", 0.664, 0.0163, 0.117], ["O", 0.7111, 0.6037, 0.5807], ["O", 0.7353, 0.8682, 0.4758], ["O", 0.6269, 0.9239, 0.8557], ["Ge", 0.9189, 0.5283, 0.8531], ["Nb", 0.7547, 0.947, 0.8077], ["O", 0.3562, 0.7524, 0.3317], ["Nb", 0.0824, 0.9174, 0.494], ["O", 0.9531, 0.7637, 0.7485], ["O", 0.477, 0.4459, 0.6393], ["Nb", 0.0313, 0.4499, 0.7468], ["O", 0.6203, 0.2679, 0.3207], ["Ge", 0.7225, 0.8461, 0.7037], ["O", 0.5679, 0.6103, 0.9012], ["O", 0.2356, 0.995, 0.2926], ["Ge", 0.0102, 0.1178, 0.2565], ["O", 0.5764, 0.1329, 0.8799], ["O", 0.1863, 0.8443, 0.4596], ["O", 0.0324, 0.2657, 0.7521], ["O", 0.9196, 0.4627, 0.7975], ["O", 0.4529, 0.0001, 0.8017], ["O", 0.003, 0.086, 0.3162], ["O", 0.428, 0.3272, 0.4899], ["Ge", 0.1265, 0.9308, 0.2437], ["O", 0.6621, 0.9263, 0.6667], ["O", 0.1142, 0.0764, 0.7113], ["O", 0.3105, 0.7274, 0.5336], ["Ge", 0.6669, 0.1715, 0.5097], ["Nb", 0.2558, 0.2926, 0.5041], ["Ge", 0.9165, 0.7099, 0.3108], ["O", 0.2322, 0.2969, 0.6578], ["O", 0.6594, 0.3657, 0.6501], ["Nb", 0.5751, 0.1978, 0.6181], ["O", 0.6542, 0.4838, 0.833], ["O", 0.6105, 0.7954, 0.2591], ["O", 0.1148, 0.8552, 0.6627], ["O", 0.7495, 0.7805, 0.8279], ["Nb", 0.0509, 0.1226, 0.7657], ["O", 0.4652, 0.3638, 0.3958], ["O", 0.082, 0.0454, 0.2206], ["Nb", 0.178, 0.6566, 0.3035], ["O", 0.7819, 0.3967, 0.8831], ["O", 0.3274, 0.5642, 0.2739], ["O", 0.9715, 0.784, 0.2542], ["O", 0.3275, 0.5826, 0.6087], ["O", 0.4812, 0.9962, 0.6219], ["O", 0.8575, 0.9555, 0.7414], ["O", 0.5036, 0.0324, 0.503], ["O", 0.119, 0.292, 0.2467], ["Ge", 0.3536, 0.274, 0.6209], ["O", 0.0729, 0.6209, 0.7208], ["Ge", 0.4565, 0.663, 0.7666], ["O", 0.0532, 0.6953, 0.3332], ["Nb", 0.3252, 0.8785, 0.5026], ["Nb", 0.0029, 0.9959, 0.3774], ["O", 0.4723, 0.2424, 0.5827], ["O", 0.6772, 0.5749, 0.4812], ["Ge", 0.3325, 0.8718, 0.7652], ["Nb", 0.611, 0.4206, 0.3377], ["O", 0.5251, 0.6638, 0.5336], ["Ge", 0.1926, 0.4064, 0.2929], ["O", 0.5713, 0.7891, 0.3623], ["Ge", 0.4999, 0.9672, 0.8573], ["O", 0.6397, 0.2678, 0.7842], ["O", 0.1969, 0.1135, 0.3786], ["O", 0.2753, 0.9791, 0.7423], ["O", 0.222, 0.3145, 0.4382], ["O", 0.2494, 0.9831, 0.8869], ["O", 0.4753, 0.5692, 0.8109], ["Ge", 0.7107, 0.2027, 0.7434], ["O", 0.2128, 0.2164, 0.8015], ["Nb", 0.6021, 0.4151, 0.4552], ["O", 0.3758, 0.7409, 0.7943], ["O", 0.7725, 0.5529, 0.3045], ["O", 0.4136, 0.2783, 0.3107], ["O", 0.0899, 0.9687, 0.8135], ["O", 0.2311, 0.9404, 0.5396], ["O", 0.414, 0.5745, 0.7148], ["Nb", 0.7227, 0.759, 0.5314], ["O", 0.355, 0.8245, 0.8807], ["O", 0.9328, 0.6886, 0.8477], ["Nb", 0.4269, 0.1233, 0.3057], ["O", 0.1667, 0.5104, 0.7987], ["O", 0.8571, 0.3301, 0.7185], ["O", 0.1853, 0.7006, 0.2437], ["O", 0.8453, 0.0581, 0.2331], ["O", 0.5978, 0.1275, 0.6951], ["O", 0.9091, 0.0673, 0.4099], ["O", 0.1572, 0.172, 0.9007], ["O", 0.3896, 0.819, 0.4381], ["O", 0.7048, 0.4624, 0.3955], ["Nb", 0.5001, 0.6825, 0.3075], ["O", 0.9271, 0.0701, 0.8246], ["Ge", 0.2148, 0.0123, 0.6905], ["O", 0.7214, 0.0782, 0.7744], ["O", 0.2592, 0.2565, 0.5703], ["Ge", 0.3588, 0.6073, 0.5469], ["Nb", 0.2405, 0.6372, 0.8504], ["O", 0.6491, 0.0169, 0.4113], ["Ge", 0.0022, 0.7124, 0.6964], ["O", 0.2513, 0.4549, 0.5187], ["Nb", 0.4816, 0.8899, 0.3849], ["O", 0.0103, 0.9018, 0.4304], ["O", 0.4769, 0.094, 0.2444], ["O", 0.4266, 0.2468, 0.8556], ["Ge", 0.7727, 0.0188, 0.4492], ["O", 0.4379, 0.0164, 0.3567], ["O", 0.761, 0.8714, 0.5768], ["O", 0.1453, 0.4632, 0.6907], ["O", 0.0816, 0.4646, 0.309], ["O", 0.2252, 0.9113, 0.1999], ["Ge", 0.2883, 0.2893, 0.3863], ["O", 0.1241, 0.0989, 0.4986], ["O", 0.6724, 0.3103, 0.4815], ["Ge", 0.0385, 0.7992, 0.8029], ["O", 0.5457, 0.5549, 0.3191], ["Nb", 0.6852, 0.5496, 0.6404], ["O", 0.6967, 0.6976, 0.6795], ["O", 0.3477, 0.1378, 0.6566], ["O", 0.6972, 0.2128, 0.5707], ["O", 0.9231, 0.8028, 0.5221], ["O", 0.1809, 0.7725, 0.8031], ["O", 0.3101, 0.5557, 0.8888], ["O", 0.3973, 0.8374, 0.7115], ["O", 0.6145, 0.8065, 0.7552], ["Ge", 0.5264, 0.9538, 0.675], ["O", 0.2532, 0.3799, 0.3451], ["Ge", 0.6254, 0.6165, 0.8422], ["O", 0.7966, 0.1442, 0.4906], ["Nb", 0.2965, 0.4787, 0.6636], ["O", 0.8688, 0.61, 0.6606], ["O", 0.8967, 0.8258, 0.3449], ["Nb", 0.238, 0.1195, 0.8535], ["Nb", 0.613, 0.2989, 0.8463], ["O", 0.0744, 0.5737, 0.8818], ["H", 0.6941, 0.8775, 0.2517], ["H", 0.812, 0.1182, 0.2413], ["H", 0.2197, 0.8245, 0.2092], ["H", 0.4058, 0.0328, 0.2226], ["H", 0.2676, 0.9073, 0.8886], ["H", 0.1202, 0.2289, 0.8925], ["H", 0.6071, 0.5774, 0.9245], ["H", 0.4001, 0.5682, 0.8962]]}, "structure_after_r2scan": {"lattice_angstrom": [[11.424, 0.0, 0.0], [-5.712, 9.894, 0.0], [0.0, 0.0, 28.091]], "sites_fractional": [["W", 0.1785, 0.7122, 0.0558], ["Se", 0.8459, 0.3787, 0.9964], ["Se", 0.8447, 0.3785, 0.1156], ["W", 0.3453, 0.0459, 0.0557], ["Se", 0.0122, 0.7123, 0.9961], ["Se", 0.0119, 0.7119, 0.1153], ["W", 0.1784, 0.2129, 0.0555], ["Se", 0.8451, 0.8788, 0.996], ["Se", 0.8447, 0.8788, 0.1154], ["W", 0.3453, 0.5458, 0.0559], ["Se", 0.0114, 0.2127, 0.9964], ["Se", 0.0116, 0.2116, 0.1154], ["W", 0.5127, 0.8791, 0.0553], ["Se", 0.1781, 0.5451, 0.9966], ["Se", 0.1787, 0.5458, 0.1155], ["W", 0.5108, 0.3782, 0.0559], ["Se", 0.1779, 0.045, 0.9966], ["Se", 0.1789, 0.0473, 0.1145], ["W", 0.6782, 0.7129, 0.0557], ["Se", 0.3452, 0.3794, 0.9961], ["Se", 0.3447, 0.3788, 0.1154], ["W", 0.8451, 0.0453, 0.0557], ["Se", 0.511, 0.7124, 0.9962], ["Se", 0.512, 0.7128, 0.1153], ["W", 0.6784, 0.2126, 0.0557], ["Se", 0.3452, 0.8793, 0.9962], ["Se", 0.3474, 0.8792, 0.1144], ["W", 0.8463, 0.5454, 0.0559], ["Se", 0.5116, 0.2127, 0.996], ["Se", 0.5114, 0.2119, 0.1154], ["W", 0.0113, 0.8784, 0.0559], ["Se", 0.6791, 0.5451, 0.997], ["Se", 0.6785, 0.5457, 0.115], ["W", 0.0115, 0.3788, 0.0562], ["Se", 0.679, 0.0463, 0.9959], ["Se", 0.6787, 0.0457, 0.115], ["O", 0.7094, 0.5951, 0.581], ["O", 0.7334, 0.8632, 0.4769], ["O", 0.6268, 0.9166, 0.8555], ["Ge", 0.917, 0.523, 0.8517], ["Nb", 0.7527, 0.9374, 0.8075], ["O", 0.3501, 0.7425, 0.335], ["Nb", 0.0806, 0.9113, 0.4959], ["O", 0.9553, 0.7575, 0.7479], ["O", 0.4773, 0.4397, 0.6394], ["Nb", 0.0321, 0.4427, 0.7467], ["O", 0.5903, 0.2551, 0.3198], ["Ge", 0.7216, 0.8392, 0.7036], ["O", 0.5585, 0.5989, 0.8986], ["O", 0.2106, 0.9834, 0.2928], ["Ge", 0.9969, 0.1093, 0.2583], ["O", 0.5754, 0.1252, 0.8791], ["O", 0.1947, 0.8522, 0.4596], ["O", 0.0347, 0.2589, 0.7522], ["O", 0.9183, 0.4573, 0.7962], ["O", 0.4525, 0.9907, 0.8015], ["O", 0.9974, 0.0753, 0.3179], ["O", 0.4323, 0.3238, 0.4918], ["Ge", 0.1054, 0.9166, 0.2421], ["O", 0.6605, 0.9183, 0.6664], ["O", 0.1151, 0.0675, 0.7115], ["O", 0.3072, 0.7188, 0.534], ["Ge", 0.6665, 0.1677, 0.5108], ["Nb", 0.257, 0.2874, 0.5015], ["Ge", 0.9099, 0.6986, 0.3124], ["O", 0.2329, 0.287, 0.6587], ["O", 0.6566, 0.3572, 0.6512], ["Nb", 0.5716, 0.1901, 0.6191], ["O", 0.6574, 0.4779, 0.8322], ["O", 0.5952, 0.7889, 0.2611], ["O", 0.1155, 0.8474, 0.6622], ["O", 0.7465, 0.7706, 0.8268], ["Nb", 0.0511, 0.1142, 0.7658], ["O", 0.4686, 0.371, 0.3989], ["O", 0.0541, 0.027, 0.2209], ["Nb", 0.1723, 0.6475, 0.3048], ["O", 0.7829, 0.3902, 0.8822], ["O", 0.317, 0.5554, 0.2774], ["O", 0.9571, 0.7656, 0.2547], ["O", 0.3203, 0.5655, 0.606], ["O", 0.4808, 0.9882, 0.6216], ["O", 0.8571, 0.9478, 0.7408], ["O", 0.5024, 0.0287, 0.5041], ["O", 0.117, 0.281, 0.2489], ["Ge", 0.3538, 0.2692, 0.6198], ["O", 0.0771, 0.6152, 0.7199], ["Ge", 0.4537, 0.6542, 0.7652], ["O", 0.0458, 0.6836, 0.335], ["Nb", 0.325, 0.8738, 0.5044], ["Nb", 0.0008, 0.9869, 0.3788], ["O", 0.4714, 0.2358, 0.5822], ["O", 0.6798, 0.5741, 0.4807], ["Ge", 0.3319, 0.8628, 0.7651], ["Nb", 0.6018, 0.414, 0.3407], ["O", 0.5231, 0.6561, 0.5334], ["Ge", 0.1812, 0.3962, 0.2951], ["O", 0.5652, 0.7787, 0.3653], ["Ge", 0.499, 0.959, 0.8573], ["O", 0.6376, 0.2587, 0.7842], ["O", 0.1955, 0.0959, 0.3787], ["O", 0.279, 0.9728, 0.7412], ["O", 0.2268, 0.2904, 0.4359], ["O", 0.2514, 0.9821, 0.8874], ["O", 0.4743, 0.5573, 0.8077], ["Ge", 0.7091, 0.1942, 0.7437], ["O", 0.2147, 0.2096, 0.8008], ["Nb", 0.6027, 0.4121, 0.4561], ["O", 0.3749, 0.7323, 0.7941], ["O", 0.7625, 0.5442, 0.307], ["O", 0.3818, 0.2653, 0.3222], ["O", 0.091, 0.9637, 0.8134], ["O", 0.2257, 0.9255, 0.5426], ["O", 0.4109, 0.5695, 0.7125], ["Nb", 0.7215, 0.7513, 0.5318], ["O", 0.3552, 0.8141, 0.8802], ["O", 0.9328, 0.6841, 0.8471], ["Nb", 0.3945, 0.1026, 0.3119], ["O", 0.1664, 0.5049, 0.7972], ["O", 0.8565, 0.3206, 0.719], ["O", 0.1857, 0.7057, 0.247], ["O", 0.8317, 0.0599, 0.2385], ["O", 0.5953, 0.1188, 0.6954], ["O", 0.9087, 0.0626, 0.4111], ["O", 0.1654, 0.1766, 0.9012], ["O", 0.3883, 0.8075, 0.4409], ["O", 0.7053, 0.4497, 0.3961], ["Nb", 0.4907, 0.6749, 0.3099], ["O", 0.9261, 0.0608, 0.8235], ["Ge", 0.2156, 0.0046, 0.6899], ["O", 0.72, 0.0688, 0.7739], ["O", 0.2641, 0.2644, 0.5695], ["Ge", 0.3557, 0.5977, 0.5448], ["Nb", 0.2399, 0.6302, 0.8507], ["O", 0.645, 0.0094, 0.412], ["Ge", 0.0035, 0.7044, 0.696], ["O", 0.2524, 0.4516, 0.5127], ["Nb", 0.4756, 0.8791, 0.3872], ["O", 0.0056, 0.8936, 0.4327], ["O", 0.452, 0.0757, 0.2521], ["O", 0.4279, 0.2429, 0.8553], ["Ge", 0.7709, 0.0129, 0.4494], ["O", 0.4208, 0.0018, 0.36], ["O", 0.7575, 0.8601, 0.5784], ["O", 0.1393, 0.4512, 0.6885], ["O", 0.0678, 0.4549, 0.3065], ["O", 0.2114, 0.9099, 0.1986], ["Ge", 0.292, 0.2773, 0.3793], ["O", 0.1238, 0.0905, 0.5022], ["O", 0.6721, 0.3059, 0.4828], ["Ge", 0.0394, 0.7947, 0.8026], ["O", 0.5345, 0.5447, 0.3205], ["Nb", 0.6839, 0.5419, 0.6409], ["O", 0.695, 0.6901, 0.6796], ["O", 0.3468, 0.1299, 0.6552], ["O", 0.6955, 0.2065, 0.572], ["O", 0.9207, 0.7949, 0.5237], ["O", 0.1807, 0.7663, 0.8028], ["O", 0.306, 0.5417, 0.8865], ["O", 0.3964, 0.8283, 0.7112], ["O", 0.6122, 0.799, 0.7547], ["Ge", 0.5252, 0.946, 0.675], ["O", 0.2279, 0.3706, 0.3507], ["Ge", 0.6219, 0.6058, 0.8408], ["O", 0.7938, 0.1376, 0.4912], ["Nb", 0.2915, 0.4682, 0.6624], ["O", 0.8679, 0.6022, 0.6609], ["O", 0.8945, 0.8163, 0.3472], ["Nb", 0.2398, 0.1183, 0.8541], ["Nb", 0.6135, 0.2915, 0.8466], ["O", 0.0728, 0.5674, 0.8801], ["H", 0.6749, 0.8764, 0.2545], ["H", 0.8041, 0.1255, 0.2452], ["H", 0.2104, 0.8241, 0.2043], ["H", 0.3831, 0.0155, 0.2293], ["H", 0.2616, 0.9023, 0.8895], ["H", 0.1536, 0.2544, 0.8971], ["H", 0.6085, 0.5868, 0.9243], ["H", 0.3964, 0.5577, 0.8962]]}, "definitions": "The barrier for holes is the channel's valence edge less the insulator's, and that for electrons is the insulator's conduction edge less the channel's. By our own rule, the glass's valence edge passes over one filled level for every 20 anions, which in oxides usually puts it 0.2 to 0.7 eV under the highest, and with nitrogen can put it further. Its conduction edge passes over up to as many empty levels that are spread over fewer than ten atoms.", "run_times": ["r²SCAN and HSE06 on the channel in our DFT code, 2 runs (3 to 12 atoms): 24 to 45 s each on 16 vCPUs (AMD EPYC, Intel Xeon).", "melt, quench and vibrations of the glass with PET-MAD, 6 runs (104 atoms): 2,745 to 3,048 s each on 4 vCPUs (AMD EPYC).", "r²SCAN relaxation of the glass in our DFT code, 6 runs (104 atoms): 294 to 513 s each on 16 vCPUs (AMD EPYC, Intel Xeon).", "levels of the glass in our DFT code, once with HSE06 and twice with dielectric-dependent PBE0, 6 runs (104 atoms): 344 to 801 s each on 16 vCPUs (AMD EPYC).", "melt and quench of the film with PET-MAD, 16 runs (142 atoms): 1,594 to 2,829 s each on 4 vCPUs (AMD EPYC).", "relaxation of the sheet on the film with PET-MAD and D3, 16 runs (178 atoms): 374 to 733 s each on 4 vCPUs (AMD EPYC).", "r²SCAN+rVV10 relaxation of the stack in our DFT code, 16 runs (178 atoms): 95 to 278 s each on 16 vCPUs (AMD EPYC, Intel Xeon)."]}